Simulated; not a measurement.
{"formula": "Ba2SrAl2Ge2", "space_group": "Immm", "property": "electric field gradients and quadrupole couplings", "method": {"name": "r²SCAN", "program": "dft", "known_error": "In our tests on 74 crystals, 83 quadrupole couplings of various elements lay typically 10% from the measured ones, and within 25% four times in five, though small ones can be far off."}, "notes": ["The gradients are for atoms at rest. Vzz is the tensor's principal value of largest size. A coupling is the size of eQVzz/h, for the isotope's tabulated quadrupole moment Q (Stone, IAEA, INDC(NDS)-0833, 2021)."], "caution": "Some of these results are doubtful; see the notes after them.", "structure": {"cell": {"a": 4.301, "b": 4.997, "c": 20.025}, "sites": [["Ba", "4i", 0, 0, 0.1835], ["Sr", "2b", 0, 0.5, 0.5], ["Al", "4j", 0.5, 0, 0.4367], ["Ge", "4i", 0, 0, 0.3672]], "relaxed_in": "r²SCAN", "starting_structure": "a calculated one from the Open Quantum Materials Database"}, "values": {"sites": {"Ba": {"Vzz_1e21_V_per_m2": -1.89, "asymmetry": 0.02, "isotope": "137Ba", "quadrupole_coupling_size_MHz": 10.8, "highest_NQR_line_MHz": 5.38}, "Sr": {"Vzz_1e21_V_per_m2": -2.75, "asymmetry": 0.93, "isotope": "87Sr", "quadrupole_coupling_size_MHz": 20.3, "highest_NQR_line_MHz": 3.13}, "Al": {"Vzz_1e21_V_per_m2": -1.47, "asymmetry": 0.62, "Vzz_axis": "along c (towards a neighbouring Al)", "isotope": "27Al", "quadrupole_coupling_size_MHz": 5.22, "highest_NQR_line_MHz": 1.47}, "Ge": {"Vzz_1e21_V_per_m2": -1.83, "asymmetry": 0.21, "isotope": "73Ge", "quadrupole_coupling_size_MHz": 8.67, "highest_NQR_line_MHz": 1.44}}}, "ground_state": {"method": "r²SCAN", "program": "dft", "energy_above_hull_meV_per_atom": 3, "magnetic_order": "none"}, "notes_on_the_results": {"notes": ["By Löwdin's projections, Al's p orbital along the axis of Vzz holds 0.75 electrons, and the two across it 0.73 each on average. These counts move charge from anions to cations, so they compare only between sites with like neighbours, and to about 0.03 electron. In our tests an imbalance of under 0.2 electron followed the gradient poorly.", "At Ba, Sr and Ge, a coarser mesh of k-points may change the gradient by up to a quarter, or by 0.04 × 10²¹ V/m² where it is small.", "Where the asymmetry is near 1, Vzz's sign and axis say little."]}, "run_times": {"this_property": ["r²SCAN single point with electric field gradients, 2 runs (7 atoms): 11 s (1,125 k-points) and 12 s (1,920 k-points) on 16 vCPUs (AMD EPYC).", "r²SCAN single point (7 atoms, 480 k-points): 22 s on 4 vCPUs (AMD EPYC).", "Together these used 7.6 vCPU-minutes."]}}